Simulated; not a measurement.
{"formula": "C18H15N3O", "space_group": "P-1", "property": "electric field gradients and quadrupole couplings", "method": {"name": "r²SCAN+rVV10", "program": "dft", "known_error": "In our tests on 74 crystals, 83 quadrupole couplings of various elements lay typically 10% from the measured ones, and within 25% four times in five, though small ones can be far off."}, "notes": ["The gradients are for atoms at rest. Vzz is the tensor's principal value of largest size. A coupling is the size of eQVzz/h, for the isotope's tabulated quadrupole moment Q (Stone, IAEA, INDC(NDS)-0833, 2021). A site's number counts its element's sites in the structure's order.", "Our tests had no ²H, and no ¹⁴N in a molecule. Where water or a CH₃, NH₃ or NH₄ group turns, a measured coupling is an average, and can be far smaller.", "The remaining notes are on the crystal's structure and ground state.", "In a crystal of molecules, the gap in r²SCAN+rVV10 was typically 35 to 45% narrower than by G₀W₀ in our tests."], "caution": "Some of these results are doubtful; see the notes after them.", "structure": {"cell": {"a": 7.869, "b": 9.086, "c": 10.497, "alpha": 78.52, "beta": 73.21, "gamma": 64.43}, "sites": [["C", "2i", 0.0105, 0.2419, 0.3327], ["C", "2i", 0.0419, 0.4857, 0.1595], ["C", "2i", 0.0252, 0.5866, 0.7205], ["C", "2i", 0.0555, 0.1258, 0.2289], ["C", "2i", 0.047, 0.9872, 0.6991], ["C", "2i", 0.0397, 0.3429, 0.8276], ["C", "2i", 0.1534, 0.3161, 0.7007], ["C", "2i", 0.1932, 0.9018, 0.5793], ["C", "2i", 0.2461, 0.4986, 0.5081], ["C", "2i", 0.2653, 0.6495, 0.4767], ["C", "2i", 0.319, 0.8292, 0.9903], ["C", "2i", 0.3344, 0.381, 0.4171], ["C", "2i", 0.3662, 0.6928, 0.9282], ["C", "2i", 0.3843, 0.6737, 0.3543], ["C", "2i", 0.394, 0.9346, 0.8961], ["C", "2i", 0.4483, 0.4086, 0.294], ["C", "2i", 0.4761, 0.5545, 0.2644], ["C", "2i", 0.4843, 0.8593, 0.7794], ["H", "2i", 0.0049, 0.804, 0.8564], ["H", "2i", 0.0188, 0.2489, 0.9034], ["H", "2i", 0.0501, 0.8927, 0.3363], ["H", "2i", 0.1255, 0.1931, 0.3879], ["H", "2i", 0.1225, 0.0089, 0.7609], ["H", "2i", 0.1387, 0.4222, 0.073], ["H", "2i", 0.2113, 0.0621, 0.1934], ["H", "2i", 0.2462, 0.2043, 0.6534], ["H", "2i", 0.2404, 0.8483, 0.0925], ["H", "2i", 0.3168, 0.2666, 0.445], ["H", "2i", 0.3384, 0.5845, 0.9667], ["H", "2i", 0.3812, 0.0535, 0.911], ["H", "2i", 0.4071, 0.7861, 0.3309], ["H", "2i", 0.4323, 0.4216, 0.829], ["H", "2i", 0.4498, 0.0963, 0.3164], ["O", "2i", 0.3143, 0.9477, 0.5017], ["N", "2i", 0.1426, 0.4662, 0.6353], ["N", "2i", 0.1654, 0.7653, 0.5715], ["N", "2i", 0.4672, 0.7108, 0.7988]], "relaxed_in": "r²SCAN+rVV10", "starting_structure": "a measured one from the Crystallography Open Database"}, "values": {"sites": {"C1": {"Vzz_1e21_V_per_m2": 3.16, "asymmetry": 0.26}, "C2": {"Vzz_1e21_V_per_m2": 1.33, "asymmetry": 0.19}, "C3": {"Vzz_1e21_V_per_m2": -1.97, "asymmetry": 0.95}, "C4": {"Vzz_1e21_V_per_m2": 1.05, "asymmetry": 0.98}, "C5": {"Vzz_1e21_V_per_m2": 0.9, "asymmetry": 0.67}, "C6": {"Vzz_1e21_V_per_m2": 1.65, "asymmetry": 0.27}, "C7": {"Vzz_1e21_V_per_m2": -2.3, "asymmetry": 0.86}, "C8": {"Vzz_1e21_V_per_m2": 3.25, "asymmetry": 0.81}, "C9": {"Vzz_1e21_V_per_m2": -2.49, "asymmetry": 0.25}, "C10": {"Vzz_1e21_V_per_m2": -2.24, "asymmetry": 0.57}, "C11": {"Vzz_1e21_V_per_m2": 1.74, "asymmetry": 0.18}, "C12": {"Vzz_1e21_V_per_m2": 1.63, "asymmetry": 0.17}, "C13": {"Vzz_1e21_V_per_m2": -2.27, "asymmetry": 0.75}, "C14": {"Vzz_1e21_V_per_m2": 2.54, "asymmetry": 0.33}, "C15": {"Vzz_1e21_V_per_m2": 1.69, "asymmetry": 0.22}, "C16": {"Vzz_1e21_V_per_m2": -2.85, "asymmetry": 0.14}, "C17": {"Vzz_1e21_V_per_m2": 1.97, "asymmetry": 0.24}, "C18": {"Vzz_1e21_V_per_m2": -2.41, "asymmetry": 0.74}, "H1": {"Vzz_1e21_V_per_m2": 2.74, "asymmetry": 0.02, "isotope": "2H", "quadrupole_coupling_size_MHz": 0.19, "highest_NQR_line_MHz": 0.143}, "H2": {"Vzz_1e21_V_per_m2": 3.0, "asymmetry": 0.07, "isotope": "2H", "quadrupole_coupling_size_MHz": 0.207, "highest_NQR_line_MHz": 0.159}, "H3": {"Vzz_1e21_V_per_m2": 2.73, "asymmetry": 0.03, "isotope": "2H", "quadrupole_coupling_size_MHz": 0.188, "highest_NQR_line_MHz": 0.143}, "H4": {"Vzz_1e21_V_per_m2": 2.55, "asymmetry": 0.05, "isotope": "2H", "quadrupole_coupling_size_MHz": 0.176, "highest_NQR_line_MHz": 0.134}, "H5": {"Vzz_1e21_V_per_m2": 2.73, "asymmetry": 0.03, "isotope": "2H", "quadrupole_coupling_size_MHz": 0.189, "highest_NQR_line_MHz": 0.143}, "H6": {"Vzz_1e21_V_per_m2": 3.0, "asymmetry": 0.08, "isotope": "2H", "quadrupole_coupling_size_MHz": 0.207, "highest_NQR_line_MHz": 0.159}, "H7": {"Vzz_1e21_V_per_m2": 2.78, "asymmetry": 0.02, "isotope": "2H", "quadrupole_coupling_size_MHz": 0.192, "highest_NQR_line_MHz": 0.145}, "H8": {"Vzz_1e21_V_per_m2": 2.92, "asymmetry": 0.12, "isotope": "2H", "quadrupole_coupling_size_MHz": 0.202, "highest_NQR_line_MHz": 0.158}, "H9": {"Vzz_1e21_V_per_m2": 3.04, "asymmetry": 0.06, "isotope": "2H", "quadrupole_coupling_size_MHz": 0.21, "highest_NQR_line_MHz": 0.161}, "H10": {"Vzz_1e21_V_per_m2": 2.89, "asymmetry": 0.11, "isotope": "2H", "quadrupole_coupling_size_MHz": 0.2, "highest_NQR_line_MHz": 0.155}, "H11": {"Vzz_1e21_V_per_m2": 3.03, "asymmetry": 0.11, "isotope": "2H", "quadrupole_coupling_size_MHz": 0.209, "highest_NQR_line_MHz": 0.163}, "H12": {"Vzz_1e21_V_per_m2": 2.99, "asymmetry": 0.07, "isotope": "2H", "quadrupole_coupling_size_MHz": 0.206, "highest_NQR_line_MHz": 0.158}, "H13": {"Vzz_1e21_V_per_m2": 2.88, "asymmetry": 0.06, "isotope": "2H", "quadrupole_coupling_size_MHz": 0.199, "highest_NQR_line_MHz": 0.152}, "H14": {"Vzz_1e21_V_per_m2": 2.93, "asymmetry": 0.1, "isotope": "2H", "quadrupole_coupling_size_MHz": 0.203, "highest_NQR_line_MHz": 0.157}, "H15": {"Vzz_1e21_V_per_m2": 2.89, "asymmetry": 0.12, "isotope": "2H", "quadrupole_coupling_size_MHz": 0.2, "highest_NQR_line_MHz": 0.156}, "O": {"Vzz_1e21_V_per_m2": -14.7, "asymmetry": 0.22, "isotope": "17O", "quadrupole_coupling_size_MHz": 9.12, "highest_NQR_line_MHz": 2.71}, "N1": {"Vzz_1e21_V_per_m2": -5.61, "asymmetry": 0.24, "Vzz_axis": "at 88° to its shortest bond (to C)", "isotope": "14N", "quadrupole_coupling_size_MHz": 2.77, "highest_NQR_line_MHz": 2.25}, "N2": {"Vzz_1e21_V_per_m2": -7.86, "asymmetry": 0.13, "Vzz_axis": "at 86° to its shortest bond (to C)", "isotope": "14N", "quadrupole_coupling_size_MHz": 3.88, "highest_NQR_line_MHz": 3.04}, "N3": {"Vzz_1e21_V_per_m2": -5.34, "asymmetry": 0.22, "Vzz_axis": "at 88° to its shortest bond (to C)", "isotope": "14N", "quadrupole_coupling_size_MHz": 2.64, "highest_NQR_line_MHz": 2.13}}}, "ground_state": {"method": "r²SCAN+rVV10", "program": "dft", "energy_above_hull_meV_per_atom": 195, "magnetic_order": "none"}, "notes_on_the_results": {"notes": ["By Löwdin's projections, N1's p orbital along the axis of Vzz holds 1.48 electrons, and the two across it 1.19 each on average; N2's p orbital along the axis of Vzz holds 1.56 electrons, and the two across it 1.18 each on average; N3's p orbital along the axis of Vzz holds 1.48 electrons, and the two across it 1.19 each on average. These counts move charge from anions to cations, so they compare only between sites with like neighbours, and to about 0.03 electron. In our tests such counts followed large changes of a gradient, but not always those of about 10%.", "Where the asymmetry is near 1, Vzz's sign and axis say little.", "The remaining notes are on the crystal's structure and ground state.", "Its volume ends 7% smaller than in the measured structure from which it began. The calculation leaves out thermal and zero-point expansion."]}, "run_times": {"this_property": ["r²SCAN+rVV10 single point with electric field gradients (74 atoms, 60 k-points): 32 s on 16 vCPUs (Intel Xeon).", "r²SCAN+rVV10 single point (74 atoms, 60 k-points): 53 s on 16 vCPUs (AMD EPYC).", "Together these used 23 vCPU-minutes."]}}